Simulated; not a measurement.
{"formula": "CoFeAm2O6", "space_group": "P2_1/c", "property": "magnetic ground state among collinear orders", "method": {"name": "r²SCAN+U (U = 2.3 eV on Co and 2.5 eV on Fe)", "program": "dft", "known_error": "On oxides and halides with a U in our tests, it told rightly whether a magnet has a net moment or is an antiferromagnet in 158 of 184, missed measured ordered moments by 0.3 μB on average, and gave an order to 10 of 11 that really have none."}, "notes": ["The moments are spins alone, and a site's is that within a sphere whose radius is about 0.4 of its atom's shortest bond.", "A label such as O1 counts that element's sites, in the structure's order.", "The values with spin–orbit coupling rest on a further run, with no atom moved and the spins started along c. All the others leave it out.", "Nearly all the compounds of Am from which the hull is built are copies of like elements' compounds, so a missing competing phase is likelier than usual.", "A partly filled 5f shell has several states in r²SCAN, and a calculation can end in one that is up to 0.1 eV per atom above the lowest, with another gap and another ranking of the magnetic orders. In our tests against measurement, r²SCAN bound trivalent americium too weakly, by about 0.8 eV for each Am atom, and tetravalent by 0.4. So it can make americium divalent where it really isn't.", "The moments on americium are the spins alone, without the orbital moment. In trivalent americium, the usual kind, the orbital moment cancels the spin, so americium may really have no moment.", "The fillings of the 5f orbitals in these states weren't compared, so some of the difference between them may not be a coupling of the spins.", "r²SCAN puts the filled 5f levels of americium too high and the empty ones too low, so the real gap may be much wider than r²SCAN's, as it was by 1.5 to 2 eV in our tests of three dioxides.", "The ground state's two gaps alone don't show whether spin–orbit coupling has inverted the bands.", "With spin–orbit coupling a gap in r²SCAN+U is usually too narrow, unless the bands are inverted, so it needn't be nearer the real one than the gap without."], "caution": "Some of these results are doubtful; see the notes after them.", "structure": {"cell": {"a": 5.376, "b": 5.437, "c": 9.387, "beta": 124.95}, "sites": [["Co", "2a", 0, 0, 0], ["Fe", "2d", 0.5, 0, 0.5], ["Am", "4e", 0.2463, 0.0392, 0.7493], ["O", "4e", 0.1581, 0.2001, 0.4682], ["O", "4e", 0.2647, 0.6909, 0.4654], ["O", "4e", 0.3147, 0.0143, 0.2455]], "relaxed_in": "r²SCAN+U (U = 2.3 eV on Co and 2.5 eV on Fe)", "starting_structure": "a guess, made by putting other elements into another crystal's structure, with its cell estimated from like compounds, by learned potentials and a fit to DFT's volumes"}, "values": {"magnetic_order": "ferrimagnetic", "kind_of_order_is_decided_in_this_method": true, "net_moment_μB_per_formula_unit": 7.0, "magnetisation_T": 0.73, "site_moments_μB": {"Co": -0.13, "Fe": -3.89, "Am": 5.41, "O1": -0.13, "O2": -0.12, "O3": -0.11}, "with_spin_orbit": {"sizes_of_spin_moments_μB": {"Fe": 3.87, "Am": 5.22}, "net_spin_moment_μB_per_formula_unit": 6.69}, "without_it_on_the_same_k_points": {"sizes_of_spin_moments_μB": {"Fe": 3.89, "Am": 5.41}, "net_spin_moment_μB_per_formula_unit": 7.0}, "list_of_orders": [{"order": "the ground state's order (spins opposed in all of the Am–Fe pairs at 3.18 Å, none of the Am–Am pairs at 3.81 Å and none at 5.26 Å)", "energy_meV_per_magnetic_atom": -46}, {"order": "spins opposed in 3/4 of the Am–Fe pairs at 3.18 Å, half of the Am–Am pairs at 3.81 Å and half at 5.26 Å", "energy_meV_per_magnetic_atom": -29}, {"order": "spins opposed in half of the Am–Fe pairs at 3.18 Å, all of the Am–Am pairs at 3.81 Å and none at 5.26 Å", "energy_meV_per_magnetic_atom": -20}, {"order": "parallel spins", "energy_meV_per_magnetic_atom": 0}]}, "ground_state": {"method": "r²SCAN+U", "program": "dft", "energy_above_hull_meV_per_atom": 82}, "notes_on_the_results": {"notes": ["By their coarse meshes of k-points, the list's energies can be several meV off.", "Two compounds that might be among its lowest competing phases, Co₅Am₆O₁₅ (structure by analogy, space group R32, with 26 atoms in its primitive cell) and Co₃Am₄O₁₀ (structure by analogy, space group P2_1/c, with 68 atoms in its primitive cell), went uncalculated, so the energy above the hull may be too low.", "Spins are opposed in all of the Am–Fe pairs at 3.16 Å and in all at 3.30 Å. The pairs that O bridges at over 140° are Am–O–Am at 5.22 to 5.44 Å (159 to 167°), all parallel.", "This is the lowest state found from 26 collinear starts. The list's distances and energies, per Fe or Am atom, are from rougher runs with fewer k-points, on the structure relaxed from parallel spins. With the two compared states relaxed and with the full k-points, this state lies 49 meV per Fe or Am atom below parallel spins. The list leaves out further states, from −15.0 up.", "The electrons with a U may settle in several states, and this is the lowest that a search found in this cell."]}}